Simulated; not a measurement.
{"formula": "LuRhF6", "space_group": "Fm-3m", "property": "electric field gradients and quadrupole couplings", "method": {"name": "r²SCAN", "program": "dft", "known_error": "In our tests on 74 crystals, 83 quadrupole couplings of various elements lay typically 10% from the measured ones, and within 25% four times in five, though small ones can be far off."}, "notes": ["The gradients are for atoms at rest. Vzz is the tensor's principal value of largest size.", "Spin–orbit coupling is left out, which can move the gradients at and beside Lu. In our tests it moved some heavy elements' by next to nothing, and Bi's in Bi₂Se₃ by over half.", "The remaining notes are on the crystal's structure and ground state.", "In our tests on compounds of Rh, Ir, Pd, Pt or Au with oxygen or a halogen, the gap in r²SCAN was typically 30 to 50% narrower than HSE06's, which may itself be too wide."], "values": {"sites": {"Lu": {"Vzz_1e21_V_per_m2": 0.0}, "Rh": {"Vzz_1e21_V_per_m2": 0.0}, "F": {"Vzz_1e21_V_per_m2": 15.8, "asymmetry": 0.0, "Vzz_axis": "along ⟨100⟩ (along its bonds to Lu and Rh)"}}}, "structure": {"cell": {"a": 8.18}, "sites": [["Lu", "4a", 0, 0, 0], ["Rh", "4b", 0.5, 0.5, 0.5], ["F", "24e", 0.259, 0, 0]], "relaxed_in": "r²SCAN", "starting_structure": "a calculated one from the Alexandria database"}, "ground_state": {"method": "r²SCAN", "program": "dft", "energy_above_hull_meV_per_atom": 72, "magnetic_order": "none"}, "notes_on_the_results": {"notes": ["Among the atoms of F, Vzz lies along 3 different directions.", "By Löwdin's projections, F's p orbital along the axis of Vzz holds 1.72 electrons, and the two across it 1.94 each on average. These counts move charge from anions to cations, so they compare only between sites with like neighbours, and to about 0.03 electron. In our tests such counts followed large changes of a gradient, but not always those of about 10%."]}, "run_times": {"this_property": ["r²SCAN single point with electric field gradients (8 atoms, 7×7×7 k-mesh): 8 s on 4 vCPUs (Intel Xeon).", "r²SCAN single point (8 atoms, 7×7×7 k-mesh): 9 s on 4 vCPUs (Intel Xeon).", "Together these used 68 vCPU-seconds."]}}